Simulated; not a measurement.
{"formula": "Ba2ZnN2", "space_group": "I4/mmm", "property": "point defect", "of": {"defect": "Pm on Ba's site"}, "method": {"name": "r²SCAN supercell at one k-point, searched from several starting structures in PBEsol, relaxed in VASP, given its energies by single points in our DFT code, corrected for its size, and set against HSE06's band edges, with the 4f electrons of Pm held in the core, as many as Pm³⁺ has", "program": "VASP 6.6.1 for the supercells' structures, with our DFT code for their energies, our DFT code for the band edges and the permittivity, and pydefect 0.10.1 for the correction", "known_error": "This sort of defect wasn't checked systematically, but donors' levels deeper than 0.1 eV were 0.4 eV from measured ones on average, and anion vacancies' 0.6 eV; any level at which the 4f shell of Pm gains or loses an electron is missing, and so is any charge that needs one; formation energies were 0.5 eV off for Schottky and Frenkel pairs, nearly all in halides, and a like calculation of neutral oxygen vacancies was 0.8 eV off. All those tests but the oxygen vacancies' had VASP's energies for the supercells, and not our DFT code's. The cells weren't relaxed again in our DFT code, which would usually change the energies only slightly."}, "notes": ["Charges from +1 to −1 were calculated, in a supercell of 60 atoms whose images lie 11.8 Å apart. There, at one mean-value k-point, away from Γ, VASP relaxed ten defect structures with PBEsol, and then, with r²SCAN, the best at each charge that the defect held. A relaxation stops, often at its first step in the second functional, once it is predicted to gain under 4 meV more in the first or 8 meV in the second, and that gain is counted. One that runs out of steps may have up to 50 meV left. The size correction (after Kumagai and Oba) uses a static permittivity of 23 to 32 by axis.", "Only the nearest neighbours are listed, so longer bonds may be left out."], "caution": "Some of these results are doubtful; see the notes after them.", "values": {"host_band_gap_eV": 1.28, "stable_charges": [1, 0], "further_charges_may_be_stable": true, "transition_levels": [{"charges": "+1/0", "above_valence_band_eV": 1.26, "below_conduction_band_eV": 0.01, "kind": "shallow donor"}], "formation_energy_with_fermi_level_at_valence_band_top_eV": {"+1": -0.42, "0": 0.84}, "formation_energy_with_fermi_level_in_mid_gap_eV": 0.21, "growth_for_these_energies": {"favours_the_defect": "most", "chemical_potentials_from_elements_at_0_K_eV": {"Pm": -2.31, "Ba": -0.39}, "in_equilibrium_with": ["N₂ gas at 1000 K and 1 bar", "solid BaZn₅ from the Materials Project", "solid PmN from the Materials Project"]}}, "structure": {"cell": {"a": 4.175, "c": 12.904}, "sites": [["Ba", "4e", 0, 0, 0.3444], ["Zn", "2a", 0, 0, 0], ["N", "4e", 0, 0, 0.1409]], "relaxed_in": "r²SCAN", "starting_structure": "a measured one from the Crystallography Open Database"}, "ground_state": {"method": "r²SCAN", "program": "our DFT code", "energy_above_hull_meV_per_atom": 0, "magnetic_order": "none"}, "notes_on_the_results": {"notes": ["Aligned by the mean electrostatic potential, HSE06's valence-band top lies 0.47 eV below r²SCAN's, and its conduction-band bottom 0.14 eV above r²SCAN's, whose gap is 0.66 eV with the supercell's settings. Unless it is said below, a deep level stays put while those edges move, so its depth changes by that edge's shift.", "The formation energies and levels are from single points in our DFT code with r²SCAN, at the same k-point, on the structures that VASP relaxed: the perfect cell's and the defect's at a charge of +1. The elements' energies are our DFT code's too, as the chemical potentials are. The structures, the spins, the orbitals that decide which states count and the band masses are VASP's. So are r²SCAN's own gap and band edges above. Our DFT code holds the 4f electrons of Pm in the core too, with an f projector that was set by agreement with VASP.", "The level (+1/0) is shallow: no deeper state of its electron was found by a search that began in PBEsol, and a hydrogen-like model with a calculated band mass of 0.68 free-electron masses binds it by roughly 0.012 eV.", "At a charge of +1, it has 5 N at 2.28 to 2.66 Å, where Ba had 5 N at 2.63 to 2.96 Å.", "The 4f electrons of Pm are held in the core, so any band edge, level or trapping that they would bring is left out. At a charge of −1 the extra electrons spread widely from each of the search's usual starting structures that settled in PBEsol, whose conduction band lies too low. So four distorted starting structures were relaxed again at a k-point where that band lies 0.45 eV higher. None gave a settled structure with those electrons localised in the gap. A DX centre isn't ruled out.", "N₂ is taken as no richer than at 1000 K and 1 bar, and all else is at 0 K. With the Fermi level less than 0.42 eV above the valence-band top its energy is below zero, so it would form until it had pushed the Fermi level back.", "The remaining notes are on the crystal's structure and ground state.", "At its size, the gap in r²SCAN is typically 20 to 40% too narrow, by our tests, and can be under half the real one."]}, "run_times": {"this_property": ["Our DFT code, r²SCAN single point (5 atoms, 100 k-points): 3 s on 4 vCPUs (Intel Xeon 6975P-C).", "Our DFT code, HSE06 single point with band energies (5 atoms, 147 k-points, bands at 1 k-point): 31 s on 16 vCPUs (AMD EPYC).", "Our DFT code, r²SCAN single point with band energies (5 atoms, 147 k-points, bands at 4 k-points): 6 s on 4 vCPUs (AMD EPYC).", "Our DFT code, r²SCAN DFPT Γ-point phonons, permittivity and Born charges with their ground state (5 atoms, 400 k-points, further k-points of its own for the field's response): 21 s on 16 vCPUs (AMD EPYC).", "pydefect, finite-size charge corrections, 9 runs: 3 to 4 s each on 4 vCPUs (AMD EPYC), summing to 28 s.", "Our DFT code, r²SCAN single point (60 atoms, 1 k-point, charged cell): 15 s on 16 vCPUs (Intel Xeon).", "Our DFT code, r²SCAN single point (60 atoms, 1 k-point): 61 s on 4 vCPUs (Intel Xeon).", "Its runs, timed or not, include those on the perfect crystal, and any on an element, but not those behind its hull of competing phases."]}}